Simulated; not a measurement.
{"formula": "BaIrZnGa2", "space_group": "P4/mmm", "property": "orbital make-up of the electronic states", "method": {"name": "r²SCAN, with Löwdin's projections of the states", "program": "our DFT code", "known_error": "In our tests on 61 crystals, our DFT code and VASP agreed within 0.05 eV on a centre and 1 point on a share nine times in ten, but another choice of orbitals often changes a share by 10 to 60% of itself, and typically moves a centre by 0.1 eV, or by 0.3 for an early metal's d and 0.7 for a metal's p."}, "notes": ["Our DFT code projects the states on free atoms' orbitals, made orthogonal by Löwdin's method, and our own script averages over energy, so counts and shares are approximate.", "A shell's centre is the mean energy of the middle 80% of its filled states, over all its element's atoms, and its marks are the means around their 10% and 90% points. Its count includes its share of the bonds, so a formally empty shell has one too.", "In our tests against measurement (in arXiv:1505.05245 and arXiv:2007.11150), r²SCAN put the d states of Zn and Cd 1.6 to 3.2 eV too high.", "Energies are from the Fermi level, and states are counted down to −12 eV, or −17 for Ba 5p, Zn 3d, Ga 4s and Ga 4p. A shell may have gaps between its marks, so its centre is a mean and needn't be a level. Weight in a distant band can pull a mark far out, and the centre too.", "Densities of states are of both spins, and are converged to about 5%, except beside narrow peaks and in dips. Those at the Fermi level are averaged over about 0.1 eV, so beside a steep edge they take in its tail.", "The rest of the states lies in shells that aren't named, such as most elements' outer s, or in no orbital, as between the atoms. Most metals' empty p shells aren't projected on, so their neighbours' counts and shares take in part of that weight.", "The empty d shell of Ba is projected on for the shares, and not for the counts.", "The d shell of Ba is wide enough to take in part of the neighbours' states, so its weight at the Fermi level can be too high.", "These states are calculated without spin–orbit coupling, which would split Ba 5p and Ir 5d."], "values": {"filled_shells": {"Ba 5p": {"electrons_per_atom": 5.9, "centre_eV": -14.2, "lower_mark_eV": -14.3, "upper_mark_eV": -13.6}, "Ir 5d": {"electrons_per_atom": 8.2, "centre_eV": -3.61, "lower_mark_eV": -5.6, "upper_mark_eV": -2.4}, "Zn 3d": {"electrons_per_atom": 10.0, "centre_eV": -7.54, "lower_mark_eV": -7.7, "upper_mark_eV": -7.3}, "Ga 4s": {"electrons_per_atom": 1.4, "centre_eV": -6.73, "lower_mark_eV": -8.7, "upper_mark_eV": -3.8}, "Ga 4p": {"electrons_per_atom": 2.4, "centre_eV": -3.12, "lower_mark_eV": -7.7, "upper_mark_eV": -0.6}}, "states_at_the_fermi_level_per_eV_per_atom": 0.61, "mean_states_per_eV_per_atom_in_ranges_from_the_fermi_level": {"−1.5 to 0 eV": 0.28, "−0.3 to 0 eV": 0.51, "0 to 0.3 eV": 0.44, "0 to 1.5 eV": 0.48}, "shares_at_the_fermi_level_percent": {"Ba 5d": 46, "Ga 4p": 24, "Ir 5d": 22, "Ga 4s": 1, "the rest": 7}, "states_at_the_fermi_level_per_eV_per_atom_of_its_element": {"Ba 5d": 1.39, "Ir 5d": 0.66, "Zn 3d": 0.01, "Ga 4s": 0.019, "Ga 4p": 0.36}}, "structure": {"cell": {"a": 4.811, "c": 4.924}, "sites": [["Ba", "1a", 0, 0, 0], ["Ir", "1d", 0.5, 0.5, 0.5], ["Zn", "1c", 0.5, 0.5, 0], ["Ga", "2e", 0, 0.5, 0.5]], "relaxed_in": "r²SCAN", "starting_structure": "a calculated one from the Open Quantum Materials Database"}, "ground_state": {"method": "r²SCAN", "program": "our DFT code", "energy_above_hull_meV_per_atom": 0, "magnetic_order": "none"}, "notes_on_the_results": {"notes": ["Within 1.5 eV of the Fermi level the density of states, per eV and atom and averaged over about 0.1 eV, is highest (0.83) at +1.25 eV. Within 1.5 eV of the Fermi level it is lowest (0.12) at −0.80 eV."]}, "run_times": {"this_property": ["Our DFT code, r²SCAN single point with density of states, 4 runs (5 atoms, 2,548-point k-mesh for the density of states, spin-polarised): from 25 s (448 k-points) to 41 s (11×11×11 k-mesh) on 16 vCPUs (AMD EPYC), summing to 2.2 min.", "Of these, the runs added for the analysis of the shells (methods run: r²SCAN) used 18 vCPU-minutes.", "Of these, the runs added for the analysis of the Fermi level (methods run: r²SCAN) used 18 vCPU-minutes.", "A calculation may also rest on runs that weren't added for it."]}}